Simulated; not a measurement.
{"material": "C2/m Ni₃Sn₄(001) on R-3m MoB₂(10-14)", "family": "joints between two conductors", "design": {"substrate": "MoB2", "film": "Ni3Sn4", "fit": 1}, "method": "One abrupt interface between two stoichiometric slabs in vacuum, at 0 K, with the film strained to the substrate. Indices are on the axes of each space group's standard setting. Each crystal was relaxed beforehand in r²SCAN+rVV10 in VASP. The learned potential PET-MAD ranked its faces and endings, and with D3 chose the arrangement, and but for magnetic metals and some other magnets set the film's thinning and inner displacements and each slab's far face, which DFT holds as they are. r²SCAN+rVV10 in our DFT code (PAW, 480 eV, dipole correction) relaxed up to 6 Å on each side of the interface, and the same atoms of each slab alone, for up to three pairs of endings. The values are those of the pair with the highest work of separation less the cost of its two cuts, which is the potential's less what the bare slabs gain in DFT.", "check_against_measurements": {"summary": "The works were compared with published values for 30 pairs. The 6 pairs of solid elements, whose values rest on estimated surface energies, were 0.27 J/m² off (root mean square), but the 24 of a metal on a carbide, nitride or boride, mostly measured as liquid drops and then raised by 28% (the median by which the solid metals' calculated surface energies exceed their liquids' measured surface tensions), were 1.3 J/m² too high on average, and their differences hardly beat predicting none (1.15 against 1.26 J/m²). The work functions of 41 faces, nearly all of elements, were 0.31 eV off, and 0.11 eV too low on average. Works between other compounds, and the distance, are unchecked. About a fifth of the library was added after this comparison: most of its magnets, ordered alloys and semimetals, every crystal of over 24 atoms, and those with Pr, Nd or a noble gas.", "properties": {"work of separation": {"bar": "missed, with an error in a change of 1.18 J/m², against a bar of 0.45 and 1.44 for predicting no change", "least_change_taken_as_resolved": "1.45 J/m²"}, "contact potential": {"bar": "missed, with an error in a change of 0.41 eV, against a bar of 0.30 and 0.82 for predicting no change", "least_change_taken_as_resolved": "0.45 eV"}}}, "warnings": ["Nothing tests how far the two crystals would react in time, or whether this interface could be grown. Other faces, endings or oxygen contents can give very different values."], "substrate": {"formula": "MoB2", "space_group": "R-3m", "lattice_lengths_A": [3.009, 3.009, 20.905], "face": "(10-14)", "cells_in_the_ending": 1, "outer_planes_before_relaxing": "MoB₂, MoB₂ at 1.0 Å, MoB₂ at 2.4 Å", "on_the_relaxed_bare_face": "each element's outermost atom lies at a depth of 0.0 Å for B and 0.1 Å for Mo", "bare_work_function_eV": 4.84}, "film": {"formula": "Ni3Sn4", "space_group": "C2/m", "lattice_lengths_A": [12.135, 4.041, 5.201], "face": "(001)", "cells_in_the_ending": 1, "outer_planes_before_relaxing": "NiSn, Sn at 0.7 Å, Ni at 1.7 Å, Sn at 2.6 Å", "on_the_relaxed_bare_face": "each element's outermost atom lies at a depth of 0.0 Å for Sn and 0.2 Å for Ni", "note": "The lattice lengths are the unstrained crystal's, and the bare levels the strained film's.", "bare_work_function_eV": 4.46}, "fit": "4 cells of Ni₃Sn₄(001) on 4 of MoB₂(10-14), with [010] along [20-2-1], in 93.7 Å² and 204 atoms; the film is strained by −0.8% and −3.6% in the plane and +2.5% along its normal", "values": {"work_of_separation_J_per_m2": 2.5, "shortest_distance_across_A": 2.03, "contact_potential_eV": -0.38}, "standard_errors": {}, "definitions": {"work_of_separation_J_per_m2": "The energy to part the interface into two relaxed slabs, with the film still strained.", "shortest_distance_across_A": "The shortest distance between an atom of the substrate and one of the film.", "contact_potential_eV": "The film's work function less the substrate's, on the bare faces that join."}, "search": ["the learned potential PET-MAD, with D3's dispersion, relaxed 32 placings, and has a work of separation of 2.66 J/m² for this one", "MoB₂ ends, before relaxing and in one cell of its face, in MoB₂, MoB₂ at 1.0 Å, MoB₂ at 2.4 Å", "Ni₃Sn₄ ends, before relaxing and in one cell of its face, in NiSn, Sn at 0.7 Å, Ni at 1.7 Å, Sn at 2.6 Å"], "other_endings": [], "bonding": "shortest distance across 2.03 Å (Ni–B, the film's atom first); contacts within 1.17 times their covalent radii and 0.7 Å of both atoms' shortest: Ni–B 8.5 per nm² at 2.03–2.22 Å, Sn–B 6.4 per nm² at 2.43–2.55 Å, Ni–Mo 3.2 per nm² at 2.52–2.76 Å, Sn–Mo 9.6 per nm² at 2.73–3.30 Å", "structure": {"cell_A": [[0.0, 7.787, 0.0], [-12.038, 0.0, 0.0], [0.0, 0.0, 40.32]], "symbols": "B Mo B B Mo B B Mo B B Mo B B Mo B B Mo B B Mo B B Mo B B Mo B B Mo B B Mo B B Mo B B Mo B B Mo B B Mo B B Mo B B Mo B B Mo B B Mo B B Mo B B Mo B B Mo B B Mo B B Mo B B Mo B B Mo B B Mo B B Mo B B Mo B B Mo B B Mo B B Mo B B Mo B B Mo B B Mo B B Mo B B Mo B B Mo B B Mo B B Mo B Ni Sn Sn Ni Sn Sn Ni Ni Sn Sn Ni Sn Sn Ni Ni Sn Sn Ni Sn Sn Ni Ni Sn Sn Ni Sn Sn Ni Ni Sn Sn Ni Sn Sn Ni Ni Sn Sn Ni Sn Sn Ni Ni Sn Sn Ni Sn Sn Ni Ni Sn Sn Ni Sn Sn Ni Ni Sn Sn Ni Sn Sn Ni Ni Sn Sn Ni Sn Sn Ni Ni Sn Sn Ni Sn Sn Ni Ni Sn Sn Ni Sn Sn Ni", "substrate_atoms": 120, "positions_from_the_learned_potential_A": [[-9.03, 6.72, 7.55], [-7.52, 0.64, 7.47], [-9.03, 2.35, 7.38], [-7.52, 2.85, 7.95], [-6.02, 4.54, 8.33], [-7.53, 6.29, 8.2], [-7.53, 7.71, 9.61], [-9.03, 1.7, 9.66], [-7.52, 3.51, 9.7], [-6.02, 3.86, 10.5], [-7.52, 5.7, 10.6], [-6.02, 7.49, 10.66], [-9.03, 1.07, 11.92], [-7.52, 2.88, 11.99], [-9.03, 4.71, 12.05], [-7.52, 5.06, 12.84], [-6.02, 6.88, 12.92], [-7.52, 0.89, 12.98], [-7.52, 2.26, 14.23], [-9.03, 4.07, 14.29], [-7.52, 5.9, 14.39], [-6.01, 6.24, 15.21], [-7.52, 0.27, 15.24], [-6.02, 2.05, 15.3], [-9.03, 3.42, 16.53], [-7.52, 5.21, 16.59], [-9.03, 6.99, 16.78], [-7.57, 7.39, 17.58], [-6.02, 1.34, 17.47], [-7.52, 3.13, 17.4], [-6.02, 6.72, 7.55], [-4.51, 0.64, 7.47], [-6.02, 2.35, 7.38], [-4.51, 2.85, 7.95], [-3.01, 4.54, 8.33], [-4.52, 6.29, 8.2], [-4.52, 7.71, 9.61], [-6.02, 1.7, 9.66], [-4.52, 3.51, 9.7], [-3.01, 3.86, 10.5], [-4.51, 5.7, 10.6], [-3.01, 7.49, 10.66], [-6.02, 1.07, 11.92], [-4.51, 2.88, 11.99], [-6.02, 4.71, 12.05], [-4.52, 5.05, 12.84], [-3.01, 6.88, 12.91], [-4.52, 0.89, 12.97], [-4.52, 2.25, 14.24], [-6.02, 4.06, 14.31], [-4.52, 5.88, 14.39], [-3.01, 6.22, 15.17], [-4.52, 0.25, 15.23], [-3.01, 2.06, 15.29], [-6.01, 3.42, 16.59], [-4.49, 5.19, 16.61], [-6.02, 6.94, 16.87], [-4.5, 7.35, 17.53], [-3.02, 1.34, 17.44], [-4.51, 3.12, 17.46], [-3.01, 6.72, 7.55], [-1.51, 0.64, 7.47], [-3.01, 2.35, 7.38], [-1.5, 2.85, 7.95], [-12.04, 4.54, 8.33], [-1.51, 6.29, 8.2], [-1.51, 7.71, 9.61], [-3.01, 1.7, 9.66], [-1.51, 3.51, 9.7], [-0.0, 3.86, 10.5], [-1.5, 5.7, 10.6], [-0.0, 7.49, 10.66], [-3.01, 1.07, 11.92], [-1.5, 2.88, 11.99], [-3.01, 4.71, 12.05], [-1.5, 5.05, 12.84], [-0.0, 6.88, 12.91], [-1.51, 0.9, 12.97], [-1.51, 2.25, 14.24], [-3.01, 4.06, 14.31], [-1.5, 5.88, 14.38], [-12.04, 6.24, 15.19], [-1.5, 0.26, 15.24], [-0.01, 2.06, 15.29], [-3.01, 3.41, 16.58], [-1.49, 5.2, 16.6], [-3.01, 7.0, 16.71], [-1.48, 7.36, 17.48], [-12.01, 1.37, 17.47], [-1.54, 3.11, 17.53], [-0.0, 6.72, 7.55], [-10.53, 0.64, 7.47], [-0.0, 2.35, 7.38], [-10.53, 2.85, 7.95], [-9.03, 4.54, 8.33], [-10.54, 6.29, 8.2], [-10.53, 7.71, 9.61], [-12.04, 1.7, 9.66], [-10.53, 3.51, 9.7], [-9.03, 3.86, 10.5], [-10.53, 5.7, 10.6], [-9.03, 7.49, 10.66], [-12.04, 1.07, 11.92], [-10.53, 2.88, 11.99], [-12.04, 4.71, 12.05], [-10.53, 5.06, 12.84], [-9.03, 6.88, 12.91], [-10.53, 0.9, 12.97], [-10.54, 2.26, 14.23], [-12.03, 4.06, 14.31], [-10.53, 5.89, 14.39], [-9.02, 6.24, 15.18], [-10.53, 0.28, 15.23], [-9.02, 2.06, 15.26], [-0.02, 3.43, 16.62], [-10.52, 5.22, 16.6], [-12.02, 6.97, 16.8], [-10.52, 7.36, 17.53], [-9.08, 1.4, 17.43], [-10.52, 3.15, 17.44], [-0.78, 2.37, 32.79], [-2.41, 0.43, 32.94], [-5.19, 2.37, 32.41], [-2.93, 2.37, 31.33], [-0.59, 2.37, 30.32], [-3.36, 0.43, 29.75], [-5.06, 2.37, 29.6], [-5.43, 0.43, 27.93], [-1.15, 0.43, 27.83], [-3.9, 2.37, 27.16], [-1.59, 2.36, 26.2], [-5.31, 0.4, 25.25], [-2.03, 0.4, 24.58], [-3.77, 2.34, 24.48], [-4.07, 0.4, 22.71], [-5.8, 2.34, 22.74], [-2.61, 2.45, 22.05], [-0.28, 2.37, 21.09], [-4.15, 0.59, 19.95], [-1.01, 0.26, 19.76], [-2.21, 2.48, 19.53], [-6.8, 4.32, 32.79], [-8.43, 2.38, 32.94], [-11.21, 4.32, 32.41], [-8.95, 4.32, 31.33], [-6.61, 4.32, 30.32], [-9.38, 2.37, 29.75], [-11.08, 4.32, 29.6], [-11.45, 2.38, 27.93], [-7.17, 2.37, 27.83], [-9.92, 4.32, 27.16], [-7.61, 4.3, 26.2], [-11.32, 2.35, 25.25], [-8.05, 2.34, 24.58], [-9.79, 4.29, 24.48], [-10.1, 2.33, 22.69], [-11.82, 4.26, 22.7], [-8.62, 4.31, 21.98], [-6.16, 4.32, 21.19], [-10.14, 2.15, 19.96], [-6.98, 2.52, 19.73], [-8.98, 4.0, 18.61], [-0.78, 6.27, 32.79], [-2.41, 4.32, 32.94], [-5.19, 6.27, 32.41], [-2.93, 6.27, 31.33], [-0.59, 6.27, 30.32], [-3.36, 4.32, 29.75], [-5.06, 6.27, 29.6], [-5.43, 4.32, 27.93], [-1.15, 4.32, 27.83], [-3.9, 6.26, 27.16], [-1.59, 6.25, 26.2], [-5.31, 4.29, 25.25], [-2.03, 4.29, 24.58], [-3.77, 6.23, 24.48], [-4.12, 4.32, 22.85], [-5.8, 6.27, 22.71], [-2.62, 6.2, 21.93], [-0.16, 6.2, 21.15], [-4.13, 4.36, 19.61], [-1.02, 4.67, 19.4], [-2.96, 6.47, 18.66], [-6.8, 0.43, 32.79], [-8.43, 6.27, 32.94], [-11.21, 0.43, 32.41], [-8.95, 0.43, 31.33], [-6.61, 0.43, 30.32], [-9.38, 6.27, 29.75], [-11.08, 0.43, 29.6], [-11.45, 6.27, 27.93], [-7.17, 6.27, 27.83], [-9.92, 0.42, 27.16], [-7.61, 0.41, 26.2], [-11.32, 6.24, 25.25], [-8.05, 6.24, 24.58], [-9.79, 0.39, 24.48], [-10.14, 6.21, 22.83], [-11.83, 0.4, 22.72], [-8.62, 0.3, 22.04], [-6.29, 0.4, 21.14], [-10.12, 6.12, 19.68], [-7.08, 5.77, 19.42], [-8.12, 0.26, 19.51]], "relaxed_positions_A": [[-9.03, 6.72, 7.55], [-7.52, 0.64, 7.47], [-9.03, 2.35, 7.38], [-7.52, 2.85, 7.95], [-6.02, 4.54, 8.33], [-7.53, 6.29, 8.2], [-7.53, 7.71, 9.61], [-9.03, 1.7, 9.66], [-7.52, 3.51, 9.7], [-6.02, 3.86, 10.5], [-7.52, 5.7, 10.6], [-6.02, 7.49, 10.66], [-9.03, 1.07, 11.92], [-7.52, 2.88, 11.99], [-9.03, 4.71, 12.05], [-7.52, 5.06, 12.85], [-6.02, 6.89, 12.93], [-7.52, 0.9, 12.99], [-7.52, 2.23, 14.25], [-9.03, 4.06, 14.3], [-7.52, 5.89, 14.39], [-6.01, 6.24, 15.21], [-7.53, 0.26, 15.27], [-6.02, 2.05, 15.3], [-9.04, 3.41, 16.55], [-7.52, 5.24, 16.61], [-9.04, 7.0, 16.79], [-7.57, 7.39, 17.62], [-6.03, 1.37, 17.5], [-7.51, 3.13, 17.44], [-6.02, 6.72, 7.55], [-4.51, 0.64, 7.47], [-6.02, 2.35, 7.38], [-4.51, 2.85, 7.95], [-3.01, 4.54, 8.33], [-4.52, 6.29, 8.2], [-4.52, 7.71, 9.61], [-6.02, 1.7, 9.66], [-4.52, 3.51, 9.7], [-3.01, 3.86, 10.5], [-4.51, 5.7, 10.6], [-3.01, 7.49, 10.66], [-6.02, 1.07, 11.92], [-4.51, 2.88, 11.99], [-6.02, 4.71, 12.05], [-4.51, 5.06, 12.85], [-3.01, 6.88, 12.92], [-4.51, 0.9, 12.98], [-4.52, 2.23, 14.25], [-6.02, 4.05, 14.31], [-4.52, 5.87, 14.4], [-3.01, 6.23, 15.19], [-4.52, 0.25, 15.25], [-3.01, 2.06, 15.29], [-6.02, 3.41, 16.58], [-4.5, 5.19, 16.62], [-6.02, 6.98, 16.86], [-4.51, 7.37, 17.57], [-3.03, 1.37, 17.47], [-4.52, 3.12, 17.44], [-3.01, 6.72, 7.55], [-1.51, 0.64, 7.47], [-3.01, 2.35, 7.38], [-1.5, 2.85, 7.95], [-12.04, 4.54, 8.33], [-1.51, 6.29, 8.2], [-1.51, 7.71, 9.61], [-3.01, 1.7, 9.66], [-1.51, 3.51, 9.7], [-0.0, 3.86, 10.5], [-1.5, 5.7, 10.6], [-0.0, 7.49, 10.66], [-3.01, 1.07, 11.92], [-1.5, 2.88, 11.99], [-3.01, 4.71, 12.05], [-1.5, 5.05, 12.85], [-0.0, 6.89, 12.93], [-1.51, 0.9, 12.98], [-1.5, 2.23, 14.25], [-3.01, 4.05, 14.31], [-1.5, 5.87, 14.39], [-12.04, 6.24, 15.19], [-1.5, 0.25, 15.27], [-0.01, 2.06, 15.31], [-3.0, 3.4, 16.58], [-1.49, 5.2, 16.63], [-3.01, 7.01, 16.75], [-1.49, 7.37, 17.53], [-12.02, 1.38, 17.51], [-1.55, 3.11, 17.55], [-0.0, 6.72, 7.55], [-10.53, 0.64, 7.47], [-0.0, 2.35, 7.38], [-10.53, 2.85, 7.95], [-9.03, 4.54, 8.33], [-10.54, 6.29, 8.2], [-10.53, 7.71, 9.61], [-12.04, 1.7, 9.66], [-10.53, 3.51, 9.7], [-9.03, 3.86, 10.5], [-10.53, 5.7, 10.6], [-9.03, 7.49, 10.66], [-12.04, 1.07, 11.92], [-10.53, 2.88, 11.99], [-12.04, 4.71, 12.05], [-10.53, 5.06, 12.84], [-9.03, 6.89, 12.92], [-10.53, 0.9, 12.98], [-10.54, 2.24, 14.25], [-12.03, 4.04, 14.32], [-10.54, 5.88, 14.4], [-9.03, 6.24, 15.19], [-10.54, 0.26, 15.24], [-9.03, 2.06, 15.27], [-0.02, 3.42, 16.63], [-10.53, 5.24, 16.61], [-12.03, 6.98, 16.83], [-10.53, 7.38, 17.56], [-9.1, 1.4, 17.46], [-10.53, 3.15, 17.46], [-0.73, 2.37, 32.86], [-2.36, 0.43, 33.0], [-5.14, 2.37, 32.48], [-2.88, 2.37, 31.4], [-0.54, 2.37, 30.38], [-3.31, 0.43, 29.82], [-5.0, 2.37, 29.66], [-5.38, 0.43, 27.99], [-1.1, 0.43, 27.89], [-3.85, 2.37, 27.22], [-1.54, 2.36, 26.27], [-5.25, 0.4, 25.31], [-1.98, 0.4, 24.64], [-3.72, 2.34, 24.54], [-4.06, 0.4, 22.79], [-5.76, 2.35, 22.79], [-2.6, 2.45, 22.1], [-0.25, 2.37, 21.13], [-4.1, 0.56, 20.04], [-0.99, 0.23, 19.82], [-2.18, 2.47, 19.58], [-6.75, 4.32, 32.86], [-8.38, 2.38, 33.0], [-11.16, 4.32, 32.48], [-8.89, 4.32, 31.4], [-6.56, 4.32, 30.38], [-9.33, 2.37, 29.82], [-11.02, 4.32, 29.66], [-11.4, 2.38, 27.99], [-7.12, 2.37, 27.89], [-9.87, 4.32, 27.22], [-7.56, 4.3, 26.27], [-11.27, 2.35, 25.31], [-8.0, 2.34, 24.64], [-9.74, 4.29, 24.54], [-10.09, 2.33, 22.77], [-11.79, 4.26, 22.77], [-8.58, 4.32, 22.03], [-6.11, 4.32, 21.23], [-10.07, 2.21, 20.04], [-6.96, 2.53, 19.8], [-8.98, 4.01, 18.61], [-0.73, 6.27, 32.86], [-2.36, 4.32, 33.0], [-5.14, 6.27, 32.48], [-2.88, 6.27, 31.4], [-0.54, 6.27, 30.38], [-3.31, 4.32, 29.82], [-5.0, 6.27, 29.66], [-5.38, 4.32, 27.99], [-1.1, 4.32, 27.89], [-3.85, 6.26, 27.22], [-1.54, 6.25, 26.27], [-5.25, 4.29, 25.31], [-1.98, 4.29, 24.64], [-3.72, 6.23, 24.54], [-4.09, 4.33, 22.92], [-5.76, 6.27, 22.77], [-2.61, 6.18, 21.95], [-0.12, 6.19, 21.21], [-4.1, 4.33, 19.64], [-0.98, 4.65, 19.44], [-2.96, 6.46, 18.7], [-6.75, 0.43, 32.86], [-8.38, 6.27, 33.0], [-11.16, 0.43, 32.48], [-8.89, 0.43, 31.4], [-6.56, 0.43, 30.38], [-9.33, 6.27, 29.82], [-11.02, 0.43, 29.66], [-11.4, 6.27, 27.99], [-7.12, 6.27, 27.89], [-9.87, 0.42, 27.22], [-7.56, 0.41, 26.27], [-11.27, 6.24, 25.31], [-8.0, 6.24, 24.64], [-9.74, 0.39, 24.54], [-10.11, 6.21, 22.88], [-11.79, 0.39, 22.78], [-8.61, 0.3, 22.08], [-6.26, 0.41, 21.19], [-10.08, 6.14, 19.74], [-7.06, 5.77, 19.45], [-8.1, 0.27, 19.55]], "largest_force_eV_per_A": 0.026}, "run_times": ["structure search with the learned potential PET-MAD and D3 (204 atoms): 376 s on 16 vCPUs (AMD EPYC).", "r²SCAN+rVV10 relaxation of a slab in our DFT code, 3 runs (84 to 204 atoms): 101 to 460 s each on 16 vCPUs (AMD EPYC).", "r²SCAN+rVV10 single point of a slab in our DFT code (204 atoms): 415 s on 60 vCPUs (Intel Xeon).", "r²SCAN+rVV10 single point of a slab in our DFT code, 2 runs (84 to 120 atoms): 72 to 186 s each on 16 vCPUs (AMD EPYC)."]}